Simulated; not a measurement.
{"formula": "VCoGa5", "space_group": "P4/mmm", "property": "orbital make-up of the electronic states", "method": {"name": "r²SCAN, with Löwdin's projections of the states", "program": "our DFT code", "known_error": "In our tests on 61 crystals, our DFT code and VASP agreed within 0.05 eV on a centre and 1 point on a share nine times in ten, but another choice of orbitals often changes a share by 10 to 60% of itself, and typically moves a centre by 0.1 eV, or by 0.3 for an early metal's d and 0.7 for a metal's p."}, "notes": ["Our DFT code projects the states on free atoms' orbitals, made orthogonal by Löwdin's method, and our own script averages over energy, so counts and shares are approximate.", "A shell's centre is the mean energy of the middle 80% of its filled states, over all its element's atoms, and its marks are the means around their 10% and 90% points. Its count includes its share of the bonds, so a formally empty shell has one too.", "Energies are from the Fermi level, and states are counted down to −12 eV, or −17 for V 3d, Ga 4s and Ga 4p. A shell may have gaps between its marks, so its centre is a mean and needn't be a level. Weight in a distant band can pull a mark far out, and the centre too.", "Densities of states are of both spins, and are converged to about 5%, except beside narrow peaks and in dips. Those at the Fermi level are averaged over about 0.1 eV, so beside a steep edge they take in its tail.", "The rest of the states lies in shells that aren't named, such as most elements' outer s, or in no orbital, as between the atoms. Most metals' empty p shells aren't projected on, so their neighbours' counts and shares take in part of that weight.", "The remaining notes are on the crystal's structure and ground state.", "r²SCAN puts the magnetic metals Cr, Fe and Co too low in energy beside many of their compounds, so one that has been made can seem unstable, most of all where that element is among its competing phases.", "r²SCAN can give a metal moments that are too large, or that the real one lacks, and can choose the wrong order."], "structure": {"cell": {"a": 4.062, "c": 6.241}, "sites": [["V", "1a", 0, 0, 0], ["Co", "1b", 0, 0, 0.5], ["Ga", "1c", 0.5, 0.5, 0], ["Ga", "4i", 0, 0.5, 0.2928]], "relaxed_in": "r²SCAN", "starting_structure": "a calculated one from the Alexandria database"}, "values": {"filled_shells": {"V 3d": {"electrons_per_atom": 4.0, "centre_eV": -1.79, "lower_mark_eV": -4.8, "upper_mark_eV": -0.4}, "Co 3d": {"electrons_per_atom": 8.1, "centre_eV": -1.93, "lower_mark_eV": -3.7, "upper_mark_eV": -0.7}, "Ga 4s": {"electrons_per_atom": 1.0, "centre_eV": -7.18, "lower_mark_eV": -10.9, "upper_mark_eV": -3.1}, "Ga 4p": {"electrons_per_atom": 2.2, "centre_eV": -4.47, "lower_mark_eV": -9.4, "upper_mark_eV": -1.2}}, "states_at_the_fermi_level_per_eV_per_atom": 0.42, "mean_states_per_eV_per_atom_in_ranges_from_the_fermi_level": {"−1.5 to 0 eV": 0.59, "−0.3 to 0 eV": 0.39, "0 to 0.3 eV": 0.39, "0 to 1.5 eV": 0.46}, "shares_at_the_fermi_level_percent": {"V 3d": 44, "Ga 4p": 29, "Co 3d": 18, "Ga 4s": 4, "the rest": 4}, "states_at_the_fermi_level_per_eV_per_atom_of_its_element": {"V 3d": 1.31, "Co 3d": 0.54, "Ga 4s": 0.027, "Ga 4p": 0.17}}, "ground_state": {"method": "r²SCAN", "program": "our DFT code", "energy_above_hull_meV_per_atom": 77, "magnetic_order": "antiferromagnetic"}, "notes_on_the_results": {"notes": ["Within 1.5 eV of the Fermi level the density of states, per eV and atom and averaged over about 0.1 eV, is highest (1.22) at the lower end of that range. Within 1.5 eV of the Fermi level it is lowest (0.38) at +0.20 eV."]}, "run_times": {"this_property": ["Our DFT code, r²SCAN single point with density of states (14 atoms, 243 k-points, 1,536-point k-mesh for the density of states, spin-polarised): 25 s on 16 vCPUs (AMD EPYC)."]}}